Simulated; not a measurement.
{"material": "amorphous Ge₄₄In₁₁Se₂₇Te₁₈", "family": "selector and phase-change alloys", "design": {"base": "Ge", "second": "Se", "second_percent": 27, "third": "In", "third_percent": 11, "fourth": "Te", "fourth_percent": 18}, "nominal_atomic_percent": {"Ge": 44.0, "In": 11.0, "Se": 27.0, "Te": 18.0}, "method": "One cell of this glass, which learned potentials quenched from the melt and DFT then relaxed. One cell's values scatter about the glass's. The melts were cooled under a load, which was chosen to bring six trial glasses near their measured densities. So fast a quench leaves more disorder than a real glass has, and the composition may really crystallise or unmix. VASP then calculated the cells in r²SCAN+rVV10 at one k-point, without spin. A learned potential proposes how the ions follow a strain or a field, and directions in which it slides are pinned. That can leave one cell's modulus a fifth too high. The moduli are Voigt's averages, an upper bound. Neighbours are counted within 0.4 Å of the sum of their covalent radii but not across four-membered rings, and their means are over the atoms. The mean bond length averages each kind of bond's median. The formation energy is from the elements' crystals and molecules, with no correction. The electrons' responses are plain r²SCAN's. The spectrum is of independent electrons on a finer mesh, with the empty bands raised by HSE06's shift. Tauc's line is fitted where α is 100,000 to 400,000 per cm. The index is at 1550 nm, from that spectrum alone. The index leaves out the defects' absorption, below the Tauc gap or under 0.25 eV in r²SCAN. A nearly gapless cell's index can be a fifth from the others'.", "check_against_measurements": {"summary": "Against measurements on chalcogenide films and glasses, this method's mean error, and its root-mean-square error in a change, were: density 3% low and 4% (32 cases, and 1 with no value); Young's modulus 14% low and 20% (32 cases); index 7% high and 11% (18 cases); dielectric constant κ 4% high and 24% (8 cases, and 2 with no value); Tauc gap 22% low and 29% (27 cases). Over amorphous materials of all sorts, they were 1% high and 2% for 50 bond lengths, and 1% high and 13% for 53 coordination numbers. Between like materials the Tauc gap did no better than predicting no change. There were too few cases to judge dielectric constant κ. No formation energy or thermal conductivity was compared.", "properties": {"density": {"bar": "met", "least_change_taken_as_resolved": "10%"}, "Young's modulus": {"bar": "missed, with an error in a change of 20%, against a bar of 13% and 44% for predicting no change", "least_change_taken_as_resolved": "22%"}, "refractive index": {"bar": "missed, with an error in a change of 11%, against a bar of 3.5% and 22% for predicting no change", "least_change_taken_as_resolved": "13%"}, "mean bond length": {"bar": "missed, with an error in a change of 2.7% among films, against a bar of 2% and 22% for predicting no change", "least_change_taken_as_resolved": "4%"}, "mean coordination number": {"bar": "missed, with an error in a change of 13% (15% among films), against a bar of 10% and 69% for predicting no change", "least_change_taken_as_resolved": "17%"}}, "failed": {"Tauc gap, between like materials": "an error in a change of 29%, against a bar of 9% and 24% for predicting no change"}}, "atoms_in_the_cell": {"Ge": 44, "In": 12, "Se": 27, "Te": 18}, "density_g_per_cm3": 5.247, "youngs_modulus_gpa": 33.421, "mean_coordination": 3.287, "mean_bond_length_angstrom": 2.612, "formation_energy_ev_per_atom": -0.115, "bulk_modulus_gpa": 26.591, "shear_modulus_gpa": 12.949, "failures": [], "structure_from_the_learned_potential": {"cubic_cell_side_angstrom": 14.154, "positions_angstrom": {"Ge": [[11.39, 5.793, 10.829], [5.306, 0.93, 4.506], [3.472, 8.682, 5.796], [9.735, 0.79, 8.792], [10.89, 13.111, 10.343], [11.067, 10.644, 7.52], [11.99, 9.58, 2.687], [7.631, 3.767, 4.316], [4.081, 5.033, 12.428], [7.526, 13.126, 1.616], [1.175, 8.076, 5.04], [14.1, 1.219, 12.502], [3.293, 4.895, 4.258], [5.781, 1.386, 6.889], [4.4, 0.682, 8.897], [2.19, 6.366, 11.421], [3.826, 7.916, 1.258], [6.724, 8.762, 7.842], [8.084, 0.479, 6.918], [4.543, 7.491, 7.754], [7.129, 5.813, 1.559], [8.03, 12.413, 5.864], [4.138, 11.076, 5.741], [4.045, 11.624, 10.531], [3.413, 8.117, 9.966], [10.05, 11.057, 5.279], [2.293, 12.774, 5.69], [0.231, 8.693, 2.81], [4.4, 5.213, 6.667], [3.258, 13.321, 12.318], [0.106, 1.25, 5.076], [11.049, 8.379, 8.524], [6.688, 13.137, 3.919], [8.734, 8.894, 9.389], [8.639, 1.081, 12.811], [11.729, 4.097, 8.878], [6.227, 11.157, 7.097], [3.06, 0.202, 3.94], [9.031, 6.423, 11.462], [1.4, 7.371, 1.015], [3.731, 11.39, 1.392], [1.19, 5.698, 9.155], [0.704, 3.787, 12.458], [10.706, 2.851, 5.623]], "In": [[10.926, 12.427, 14.123], [6.363, 4.192, 11.411], [9.939, 5.47, 5.353], [5.731, 9.529, 0.035], [14.085, 11.611, 5.748], [9.376, 8.927, 3.737], [13.525, 5.174, 3.356], [1.017, 2.427, 7.446], [4.977, 1.281, 0.212], [10.521, 2.709, 12.014], [0.337, 11.751, 0.612], [13.78, 11.413, 10.865]], "Se": [[1.03, 5.681, 5.429], [9.204, 11.262, 8.961], [5.995, 12.279, 14.096], [8.797, 8.782, 11.803], [1.393, 10.799, 2.849], [9.182, 12.93, 12.225], [4.697, 5.714, 0.635], [2.837, 13.698, 1.644], [3.094, 2.903, 12.734], [9.298, 11.615, 1.799], [13.859, 9.127, 6.534], [1.848, 2.219, 3.691], [1.237, 13.956, 11.022], [5.629, 2.883, 3.186], [0.072, 3.612, 9.886], [9.325, 3.066, 9.58], [5.77, 12.606, 9.054], [1.117, 5.045, 1.421], [8.832, 1.554, 4.751], [7.412, 5.938, 9.769], [2.307, 11.176, 13.169], [12.272, 1.096, 10.933], [8.388, 1.123, 1.026], [5.321, 11.168, 3.621], [2.312, 13.997, 7.773], [12.841, 12.17, 8.08], [0.889, 7.825, 12.854]], "Te": [[11.952, 6.333, 7.175], [5.426, 9.428, 11.194], [2.209, 10.358, 9.081], [8.087, 8.314, 1.171], [3.333, 3.967, 8.715], [12.331, 9.934, 0.008], [12.052, 4.757, 13.136], [6.468, 1.36, 11.373], [8.293, 4.824, 13.484], [10.984, 6.308, 2.815], [6.703, 3.876, 6.899], [7.828, 7.418, 5.723], [12.402, 2.539, 3.617], [4.645, 7.378, 3.752], [12.614, 8.117, 10.586], [11.776, 1.008, 7.148], [12.012, 12.178, 3.897], [13.084, 0.054, 0.61]]}}, "structure_relaxed_by_dft": {"cubic_cell_side_angstrom": 14.177, "positions_angstrom": {"Ge": [[11.281, 5.894, 10.675], [5.281, 0.919, 4.561], [3.533, 8.808, 5.612], [9.807, 0.729, 8.922], [11.136, 13.117, 10.551], [11.106, 10.846, 7.648], [11.917, 9.034, 2.669], [7.657, 3.906, 4.235], [3.94, 4.522, 12.81], [7.322, 13.688, 1.651], [1.185, 8.166, 5.054], [0.361, 1.097, 12.668], [3.256, 4.921, 4.189], [5.779, 1.56, 6.924], [4.356, 0.737, 8.906], [1.857, 5.596, 11.835], [3.854, 7.915, 1.096], [6.809, 8.853, 7.679], [8.099, 0.666, 7.061], [4.588, 7.63, 7.547], [7.123, 5.628, 1.619], [8.043, 12.627, 6.035], [4.265, 11.173, 5.607], [4.07, 11.474, 10.493], [3.185, 8.048, 9.629], [10.154, 11.495, 5.482], [2.337, 12.785, 5.614], [0.245, 8.706, 2.814], [4.385, 5.323, 6.566], [3.376, 13.122, 12.331], [0.048, 1.225, 5.038], [11.073, 8.502, 8.457], [6.838, 13.289, 4.014], [8.76, 8.953, 9.329], [9.002, 1.0, 13.189], [11.501, 4.27, 8.681], [6.264, 11.26, 7.134], [3.081, 0.157, 3.852], [8.922, 6.396, 11.522], [1.409, 7.352, 1.02], [3.812, 11.156, 1.221], [1.474, 6.049, 9.347], [0.331, 3.619, 11.883], [10.764, 3.076, 5.888]], "In": [[10.775, 12.237, 0.463], [6.358, 3.983, 11.819], [9.762, 5.738, 5.075], [5.881, 9.147, 13.805], [14.045, 11.763, 5.599], [9.382, 9.843, 3.61], [13.647, 5.13, 3.395], [1.062, 2.672, 7.223], [5.121, 1.098, 0.619], [10.705, 2.552, 11.946], [0.113, 11.687, 0.563], [14.043, 11.597, 10.905]], "Se": [[1.081, 5.739, 5.477], [9.224, 11.311, 9.134], [5.709, 11.715, 13.841], [8.747, 8.763, 11.788], [1.121, 10.915, 2.895], [9.378, 12.904, 12.43], [4.661, 5.547, 0.81], [3.073, 13.603, 1.549], [3.063, 2.508, 13.692], [8.544, 11.475, 1.55], [13.856, 9.277, 6.462], [1.736, 2.068, 3.474], [1.527, 13.979, 10.85], [5.71, 2.643, 2.962], [13.969, 3.892, 9.436], [9.182, 2.935, 9.806], [5.776, 12.669, 9.095], [1.226, 5.025, 1.485], [8.902, 1.731, 4.905], [7.079, 5.848, 10.102], [2.15, 11.069, 13.225], [12.557, 0.984, 11.005], [9.14, 1.101, 1.387], [5.531, 11.265, 3.555], [2.342, 0.012, 7.612], [12.996, 12.2, 8.153], [0.977, 7.604, 12.85]], "Te": [[11.849, 6.509, 6.996], [5.349, 9.17, 10.894], [2.219, 10.475, 8.896], [8.033, 8.145, 1.215], [3.342, 4.096, 8.679], [12.172, 9.733, 0.074], [12.253, 4.75, 12.899], [6.553, 1.139, 12.152], [8.513, 4.748, 13.6], [11.299, 6.405, 2.512], [6.709, 4.057, 6.845], [7.863, 8.041, 5.343], [12.357, 2.645, 3.705], [4.588, 7.397, 3.629], [12.571, 8.196, 10.551], [11.826, 1.08, 7.276], [11.887, 12.774, 4.065], [12.851, 14.053, 0.726]]}}, "run_times": ["melt and quench on a learned NEP in LAMMPS, and an anneal on PET-MAD-S 1.6, 6 runs (99 to 101 atoms): 799 to 1,548 s each on 4 vCPUs (AMD EPYC, Intel Xeon).", "r²SCAN+rVV10 relaxation in VASP, 6 runs (99 to 101 atoms): 584 to 2,550 s each on 16 vCPUs (AMD EPYC, Intel Xeon).", "r²SCAN response to a field in VASP, 3 runs (99 to 101 atoms): 1,463 to 3,033 s each on 16 vCPUs (AMD EPYC).", "r²SCAN+rVV10 force constants in VASP, 3 runs (99 to 101 atoms): 410 to 561 s each on 16 vCPUs (AMD EPYC, Intel Xeon).", "r²SCAN+rVV10 elastic constants in VASP, 6 runs (99 to 101 atoms): 850 to 1,170 s each on 16 vCPUs (AMD EPYC).", "HSE06 levels in VASP, 4 runs (99 to 101 atoms): 108 to 178 s each on 16 vCPUs (AMD EPYC, Intel Xeon).", "r²SCAN optical spectrum in VASP, 4 runs (99 to 101 atoms): 343 to 748 s each on 16 vCPUs (AMD EPYC, Intel Xeon).", "r²SCAN response to a field in VASP, with no result: 57 s on 16 vCPUs (Intel Xeon)."]}